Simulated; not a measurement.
{"formula": "CaPd2Sb2", "space_group": "P4/nmm", "property": "electric field gradients and quadrupole couplings", "method": {"name": "r²SCAN", "program": "our DFT code", "known_error": "In our tests on 74 crystals, 83 quadrupole couplings of various elements lay typically 10% from the measured ones, and within 25% four times in five, though small ones can be far off."}, "notes": ["The gradients are for atoms at rest. Vzz is the tensor's principal value of largest size. A coupling is the size of eQVzz/h, for the isotope's tabulated quadrupole moment Q (Stone, IAEA, INDC(NDS)-0833, 2021). A site's number counts its element's sites in the structure's order.", "Spin–orbit coupling is left out, which can move the gradients at and beside Sb. In our tests it moved some heavy elements' by next to nothing, and Bi's in Bi₂Se₃ by over half."], "caution": "Some of these results are doubtful; see the notes after them.", "values": {"sites": {"Ca": {"Vzz_1e21_V_per_m2": 0.61, "asymmetry": 0.0, "isotope": "43Ca", "quadrupole_coupling_size_MHz": 0.601, "highest_NQR_line_MHz": 0.129}, "Pd1": {"Vzz_1e21_V_per_m2": 0.31, "asymmetry": 0.0, "isotope": "105Pd", "quadrupole_coupling_size_MHz": 5.02, "highest_NQR_line_MHz": 1.51}, "Pd2": {"Vzz_1e21_V_per_m2": -2.4, "asymmetry": 0.0, "isotope": "105Pd", "quadrupole_coupling_size_MHz": 38.2, "highest_NQR_line_MHz": 11.5}, "Sb1": {"Vzz_1e21_V_per_m2": -16.7, "asymmetry": 0.0, "Vzz_axis": "along c", "isotope": "121Sb", "quadrupole_coupling_size_MHz": 219, "highest_NQR_line_MHz": 65.7}, "Sb2": {"Vzz_1e21_V_per_m2": 0.76, "asymmetry": 0.0, "Vzz_axis": "along c (towards a neighbouring Pd)", "isotope": "121Sb", "quadrupole_coupling_size_MHz": 10.0, "highest_NQR_line_MHz": 3.0}}}, "structure": {"origin_choice": 2, "cell": {"a": 4.559, "c": 10.885}, "sites": [["Ca", "2c", 0.25, 0.25, 0.2335], ["Pd", "2a", 0.75, 0.25, 0], ["Pd", "2c", 0.25, 0.25, 0.6325], ["Sb", "2b", 0.75, 0.25, 0.5], ["Sb", "2c", 0.25, 0.25, 0.8705]], "relaxed_in": "r²SCAN", "starting_structure": "a calculated one from the Alexandria database"}, "ground_state": {"method": "r²SCAN", "program": "our DFT code", "energy_above_hull_meV_per_atom": 29, "magnetic_order": "none"}, "notes_on_the_results": {"notes": ["At Sb2, a coarser mesh of k-points changes the gradient by 15%.", "By Löwdin's projections, Sb1's p orbital along the axis of Vzz holds 1.32 electrons, and the two across it 1.06 each on average; Sb2's p orbital along the axis of Vzz holds 1.19 electrons, and the two across it 1.26 each on average. These counts move charge from anions to cations, so they compare only between sites with like neighbours, and to about 0.03 electron. In our tests such counts followed large changes of a gradient, but not always those of about 10%.", "The gradient at Pd1 and Pd2 is what is left of large parts that cancel. In our repeats of gradients over 0.3 × 10²¹ V/m² that passed our other checks, our DFT code's and VASP's sizes differed by over a quarter at 3 of 36 sites of Pd and 12 of 55 of Pt.", "At Ca, Pd1 and Pd2, a coarser mesh of k-points may change the gradient by up to a quarter, or by 0.04 × 10²¹ V/m² where it is small.", "The remaining notes are on the crystal's structure and ground state.", "Learned potentials relaxed some other structures of this formula and put them higher, and DFT didn't calculate them, so one may still be lower."]}, "run_times": {"this_property": ["Our DFT code, r²SCAN single point with electric field gradients (10 atoms, 1,690 k-points): 20 s on 16 vCPUs (AMD EPYC).", "Our DFT code, r²SCAN single point with electric field gradients (10 atoms, 784 k-points): 38 s on 4 vCPUs (AMD EPYC).", "Our DFT code, r²SCAN single point (10 atoms, 384 k-points): 36 s on 4 vCPUs (AMD EPYC).", "Together these used 10 vCPU-minutes."]}}